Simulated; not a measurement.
{"film": "amorphous In–Ga–Zn oxide (In:Ga:Zn = 3:1:1)", "defect": "an oxygen vacancy", "method": "Plane-wave PAW DFT in VASP 6.6.1, with the potentials In_d, Ga_d_GW, Zn, O and H, at 450 eV, in a periodic amorphous cell of about 72 metal atoms, made self-consistent at the one k-point (¼, ¼, ¼). Each run begins with a rough one in PBEsol, which in a charged cell gives a BRMIX warning, as it starts from neutral atoms. Every run is a single point at a structure that r²SCAN relaxed in our DFT code, in a cell that a learned potential had quenched. A defect's structure is a minimum from a search about one site. It needn't be the lowest there, nor its charge the stable one. The cell has one defect for about 100 O, and a uniform background cancels any charge. Its O are matched to the perfect film's by the least movement, which also names any vacant site, and a distance from the defect is from the nearest of that site and its H. The O K edge is the absorption of X-rays by one O's 1s electron, in the dipole approximation, as the mean of three polarisations. The cell is made self-consistent, without spin, with a whole 1s electron or half of one taken from that O and from the cell, in the meta-GGA r²SCAN or LAK. With that density held, the empty levels are found at four special k-points. A line's energy is its level, plus the cost in total energy of the whole hole in the same functional, plus one constant for each method, which puts crystalline ZnO's highest peak at 537.6 eV, the median of seven published spectra, which span 1.1 eV. Lines are Gaussians, 1 eV wide at half height, and there are no vibrations or excitations of a second electron. Everything is for 528 to 548 eV. The edge is where the cross-section first reaches 0.25 Mb, the mean energy is weighted by it, and a peak is a maximum that stands out by 3% of the highest. An initial-state shift is the depth of r²SCAN's 1s level with no hole, less the mean in the perfect cell. For that, the levels of the half of the atoms that lie furthest from the defect are aligned with the perfect cell's. The O is the hydroxyl's, or at a vacancy the one within 4 Å whose level the vacancy changes most, up or down. It's compared with the O at the same site of the perfect film. A film's spectrum would be the mean over all its O. The initial-state shifts aren't corrected for the charged defect's periodic images or background. In, Ga and Zn count as bonded to O within 2.65, 2.35 and 2.5 Å, and to H within 2.45, 2.2 and 2.25, and H to O within 1.3.", "film's_making": "The film is modelled by 8 cubic, periodic and stoichiometric cells of 168 atoms, with no surface and no hydrogen of their own. A learned potential cooled each from a melt, at 10 K/ps from 1,900 to 700 K, at no pressure. r²SCAN relaxed the cells to zero pressure, though a cube keeps a shear stress of about 1 GPa, and aged them: it put a vacancy (neutral, and +2) or a proton at each O, or a hydride beside each metal atom, relaxed, undid that and relaxed again, and kept any form that was over 0.04 eV lower with no O–O or metal–metal bond. A wider search can still find lower ones. A sputtered or ALD film isn't made so, and its structure may differ.", "known_errors": "At three sites in r²SCAN with a whole hole, a 3×3×3 mesh in place of the four k-points changed the cross-section by 1% on average, and moved the edge and peaks by at most 0.1 eV, though a faint peak can come or go. No larger cell was tried, and no second code has repeated a spectrum.", "lab_check": "Six measured peaks of crystalline β-Ga₂O₃, In₂O₃ and Mg(OH)₂ were compared with our nearest ones. On the scale that we had fixed beforehand, from the highest peaks of ZnO and MgO, r²SCAN's with a whole hole were 1.0 eV off on average, or 30% of the peaks' spacing, which misses our bar of 15%. That matched different peaks of MgO, so after seeing the spectra we set the scale here on ZnO alone. On it the miss is 0.5 eV (15%) with a whole hole in either functional, which is no fresh test. Half a hole does as well on the oxides, but gives no separate first peak in the hydroxide. The heights weren't checked, and we found no measured spectrum of a film like these or of a defect.", "series": "O K edges: oxygen vacancies in amorphous In–Ga–Zn oxide (In:Ga:Zn = 3:1:1)", "cell": {"name": "cell 4, site 160", "atoms_with_no_defect": "In42 Ga14 Zn14 O98", "side_Å": 13.01, "film's_density_g/cm³": 6.27}, "charge": "+2", "metals_about_the_vacant_site_in_the_perfect_film": "In4", "atoms_within_4_Å_of_the_defect_or_described_below,_by_their_numbers_in_this_cell,_xyz_in_Å": "the vacant site: 0.00 0.00 0.00; In 10: -0.21 -2.09 -1.06; O 137: -0.73 -0.42 -2.20; Ga 51: 0.08 2.15 1.02; O 106: 0.52 2.19 -0.85; O 105: -1.76 1.81 0.49; O 160: -0.38 0.85 2.40; O 121: -1.35 -2.14 0.62; In 7: -1.41 1.56 -1.60; In 24: 2.32 1.05 -0.79; In 33: -1.89 -0.42 1.83; O 113: 2.00 1.62 1.27; O 148: 1.38 -1.61 2.04; O 140: 3.28 -0.74 -0.13; O 133: 2.10 0.08 -2.63; In 15: 1.69 0.34 2.91; O 124: 1.55 -2.83 -1.78; O 83: -3.28 0.60 -1.87; Ga 49: 3.16 -1.68 1.45", "about_this_form": ["This form is a minimum in r²SCAN, but not in HSE06. Relaxing it in HSE06 in our DFT code led to another structure, with a move of 0.5 Å and a formation energy about 0.1 eV lower. All values here, HSE06's included, are at r²SCAN's structure."], "O": "atom 121", "is": "the most changed O within 4 Å", "neighbours_(and_how_many_O_each_metal_has)": "Ga at 1.89 Å (5 O), In at 2.03 Å (4 O), In at 2.17 Å (5 O)", "from_the_defect_Å": 2.61, "in_the_perfect_film": "Ga at 1.84 Å (4 O), In at 2.08 Å (5 O), In at 2.16 Å (6 O)", "moved_from_there_Å": 0.26, "initial-state_shift_in_r²SCAN_eV": 0.81, "of_which_the_change_from_the_perfect_film_eV": 0.84, "absorption_in_the_perfect_film": {"cross-section_in_Mb_at_every_0.5_eV_from_528_eV": {"r²SCAN, whole hole": "0.00 0.00 0.00 0.00 0.00 0.01 0.06 0.18 0.41 0.66 0.87 0.94 0.90 0.83 0.69 0.56 0.52 0.56 0.67 0.74 0.73 0.76 0.77 0.67 0.56 0.55 0.56 0.57 0.54 0.44 0.33 0.28 0.27 0.28 0.29 0.31 0.32 0.31 0.30 0.31 0.34", "r²SCAN, half a hole": "0.00 0.00 0.00 0.00 0.01 0.04 0.11 0.24 0.39 0.59 0.79 0.87 0.94 0.93 0.75 0.63 0.63 0.73 0.80 0.79 0.80 0.91 0.95 0.82 0.72 0.71 0.74 0.77 0.69 0.53 0.41 0.36 0.34 0.35 0.37 0.37 0.35 0.34 0.33 0.36 0.38", "LAK, whole hole": "0.00 0.00 0.00 0.00 0.00 0.02 0.07 0.21 0.44 0.67 0.85 0.93 0.90 0.82 0.66 0.54 0.50 0.55 0.66 0.72 0.70 0.72 0.73 0.63 0.53 0.52 0.54 0.54 0.51 0.43 0.33 0.28 0.28 0.28 0.29 0.30 0.31 0.30 0.30 0.31 0.34"}, "peaks_in_eV_(and_Mb)": {"r²SCAN, whole hole": "533.4 (0.94), 538.8 (0.78)", "r²SCAN, half a hole": "534.2 (0.96), 538.8 (0.96), 541.4 (0.77)", "LAK, whole hole": "533.5 (0.93), 538.8 (0.74)"}, "edge_eV": {"r²SCAN, whole hole": 531.67, "r²SCAN, half a hole": 531.54, "LAK, whole hole": 531.6}, "mean_energy_eV": {"r²SCAN, whole hole": 538.39, "r²SCAN, half a hole": 538.63, "LAK, whole hole": 538.35}}, "absorption_with_the_defect": {"cross-section_in_Mb_at_every_0.5_eV_from_528_eV": {"r²SCAN, whole hole": "0.00 0.00 0.00 0.00 0.01 0.06 0.17 0.25 0.44 0.73 0.89 0.91 0.92 0.88 0.74 0.63 0.56 0.52 0.56 0.67 0.74 0.73 0.71 0.65 0.51 0.41 0.40 0.43 0.43 0.37 0.31 0.24 0.22 0.25 0.28 0.31 0.34 0.38 0.42 0.41 0.39", "r²SCAN, half a hole": "0.00 0.00 0.00 0.00 0.02 0.08 0.19 0.34 0.49 0.63 0.76 0.83 0.89 1.05 1.03 0.81 0.66 0.64 0.72 0.80 0.85 0.89 0.89 0.77 0.62 0.57 0.57 0.59 0.55 0.45 0.34 0.27 0.27 0.30 0.32 0.35 0.39 0.44 0.44 0.40 0.42", "LAK, whole hole": "0.00 0.00 0.00 0.00 0.02 0.10 0.20 0.24 0.47 0.79 0.90 0.88 0.87 0.85 0.73 0.61 0.54 0.52 0.56 0.65 0.72 0.71 0.67 0.61 0.49 0.39 0.38 0.41 0.41 0.36 0.30 0.24 0.22 0.25 0.29 0.31 0.34 0.38 0.40 0.40 0.38"}, "peaks_in_eV_(and_Mb)": {"r²SCAN, whole hole": "533.9 (0.92), 538.2 (0.74), 541.7 (0.44), 547.2 (0.43)", "r²SCAN, half a hole": "534.7 (1.08), 538.8 (0.90), 546.7 (0.45)", "LAK, whole hole": "533.0 (0.90), 538.1 (0.72), 541.7 (0.42)"}, "edge_eV": {"r²SCAN, whole hole": 531.51, "r²SCAN, half a hole": 531.21, "LAK, whole hole": 531.54}, "mean_energy_eV": {"r²SCAN, whole hole": 538.24, "r²SCAN, half a hole": 538.38, "LAK, whole hole": 538.17}}, "change_from_the_perfect_film_eV": {"edge": {"r²SCAN, whole hole": -0.15, "r²SCAN, half a hole": -0.33, "LAK, whole hole": -0.06}, "mean energy": {"r²SCAN, whole hole": -0.14, "r²SCAN, half a hole": -0.26, "LAK, whole hole": -0.18}}, "run_times": ["r²SCAN ground state, with core levels and field gradients, in VASP, 2 runs (167 to 168 atoms): 394 to 842 s each on 16 vCPUs (AMD EPYC, Intel Xeon).", "r²SCAN single point with a core hole, and its absorption at that density, in VASP, 2 runs (167 to 168 atoms): 2,161 to 2,842 s each on 16 vCPUs (AMD EPYC).", "r²SCAN single point with half a core hole, and its absorption at that density, in VASP, 2 runs (167 to 168 atoms): 1,374 to 2,538 s each on 16 vCPUs (AMD EPYC).", "LAK single point with a core hole, and its absorption at that density, in VASP, 2 runs (167 to 168 atoms): 2,314 to 3,012 s each on 16 vCPUs (Intel Xeon).", "LAK ground state, with core levels and field gradients, in VASP, 2 runs (167 to 168 atoms): 495 to 681 s each on 16 vCPUs (Intel Xeon)."]}